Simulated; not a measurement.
{"formula": "HfCuAl", "space_group": "Imma", "property": "magnetic moments under pressure", "method": {"name": "r²SCAN, from cells of slightly less and more volume with the shape and atoms relaxed, at 0 K", "program": "dft", "known_error": "In our tests of r²SCAN on three strongly magnetic metals, the net moment's fall with pressure was within 12% of the measured one in two of them, but three times too small in YFe₂, and in 29 crystals whose d ln m/d ln V was 1 or more, another meta-GGA found no magnetic order in half, and typically differed by a factor of two in the rest."}, "notes": ["The values leave out spin–orbit coupling.", "The remaining notes are on the crystal's structure and ground state.", "r²SCAN can give a metal moments that are too large, or that the real one lacks, and can choose the wrong order."], "structure": {"cell": {"a": 5.102, "b": 5.198, "c": 7.147}, "sites": [["Hf", "4e", 0, 0.25, 0.625], ["Cu", "4c", 0.25, 0.25, 0.25], ["Al", "4a", 0, 0, 0]], "relaxed_in": "r²SCAN", "starting_structure": "a guess, made by putting other elements into another crystal's structure, and relaxing or resizing it with learned potentials"}, "values": {"log_moment_slope_with_log_volume": 0.54, "hydrostatic_bulk_modulus_GPa": 136}, "ground_state": {"method": "r²SCAN", "program": "dft", "energy_above_hull_meV_per_atom": 38, "magnetic_order": "ferromagnetic"}, "notes_on_the_results": {"notes": ["With 2% less and more volume (steps of 0.02 in ln V), and the shape and atoms relaxed, in the same magnetic order, the pressure changes by +2.84 and −2.61 GPa, which is a bulk modulus of 136 GPa. Each 1% of volume changes a by 0.32%, b by 0.36% and c by 0.33%.", "The integral of the spin density's size, which is 0.32 μB per atom, changes by −1.09% when squeezed and by +1.06% when stretched, so d ln m/d ln V is 0.54. The net moment changes by −0.010 and +0.009 μB per formula unit.", "The remaining notes are on the crystal's structure and ground state.", "The crystal lies 38 meV per atom above another structure of this formula, one from Alexandria in space group P-62m."]}, "run_times": {"this_property": ["r²SCAN relaxation in a fixed cell, 6 runs (6 atoms, 10×10×10 k-mesh, spin-polarised): from 15 s (1 step) to 24 s (3 steps) on 16 vCPUs (AMD EPYC), summing to 2.1 min."]}}